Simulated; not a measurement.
{"formula": "MnCo2Ga4", "space_group": "P4/mmm", "property": "dilute substitutional solute", "of": {"solute": "Mg"}, "method": {"name": "r²SCAN supercell, relaxed in a fixed cell and corrected for its strain", "program": "dft", "known_error": "In pure non-magnetic metals, plain r²SCAN missed 22 measured heats of solution by 0.13 eV on average and up to 0.5, 32 changes of volume by 0.6 Å³ and up to 3.8, with transition metals' the worst, and 18 bindings with a vacancy by 0.07 eV and up to 0.2, and all three heats at saturation were 0.3 to 0.7 eV too high; no compound was checked; no magnet was checked in this functional."}, "notes": ["One atom of Mg took the place of one of Co or Ga or Mn in an antiferromagnetic supercell of 56 atoms that repeats every 10.0 Å, and the atoms were relaxed in the fixed cell. Each of four unlike sites was calculated.", "An element's sites are numbered in the order in which the structure lists them.", "The remaining notes are on the crystal's structure and ground state.", "r²SCAN puts the magnetic metals Cr, Fe and Co too low in energy beside many of their compounds, so one that has been made can seem unstable, most of all where that element is among its competing phases.", "r²SCAN can give a metal moments that are too large, or that the real one lacks, and can choose the wrong order."], "caution": "The crystal's structure or ground state is in some doubt; see the notes after the results.", "values": {"heat_of_solution_from_its_element_eV": null, "heat_of_solution_at_saturation_eV": null, "change_of_volume_Å3_per_solute_atom": null}, "structure": {"cell": {"a": 4.041, "c": 5.855}, "sites": [["Mn", "1a", 0, 0, 0], ["Co", "1b", 0, 0, 0.5], ["Co", "1c", 0.5, 0.5, 0], ["Ga", "4i", 0, 0.5, 0.2703]], "relaxed_in": "r²SCAN", "starting_structure": "a calculated one from the Alexandria database"}, "ground_state": {"method": "r²SCAN", "program": "dft", "energy_above_hull_meV_per_atom": 31, "magnetic_order": "antiferromagnetic", "kind_of_order_is_decided_in_this_method": false}, "notes_on_the_results": {"notes": ["With the Mg on Co2, a check fails. It changes the moments of atoms over 5.6 Å away by up to 0.4 μB, so the supercell has left the crystal's magnetic state. So the numbers below are only as calculated, and none counts as a value.", "Its heat of solution on Co2 is 0.04 eV, counted from hcp Mg (space group P6_3/mmc). By these energies the host lies above a mixture of other phases, and so can't grow in equilibrium. The conditions that those would set stand in for its growth, with a chemical potential, counted from the element at 0 K, of −0.31 eV for Co. The heat would be 0.39 eV on Ga, 0.50 eV on Mn and 1.58 eV on Co1. At saturation the heat on Co2 is 0.43 eV, with chemical potentials, counted from the elements at 0 K, of −0.38 eV for Mg and −0.31 eV for Co, in equilibrium with solid CoGa₂ (structure by analogy), solid MnGa from the Materials Project, solid Mn₂CoGa from our own calculations and solid MgCo₂Ga₅ from our own calculations. That heat depends on how stable solid CoGa₂, solid Mn₂CoGa and solid MgCo₂Ga₅ really are, for which only a predicted structure was used. The higher the heat at saturation, the less dissolves. The host lies 31 meV per atom above its competing phases of other formulas, and is taken as level with them for the chemical potentials, which is a convention: setting them by the host and some of those phases could move a heat by many times that much.", "With the Mg on Co2, relaxing moves the nearest atoms: 8 Ga by 0.19 Å outwards; 4 Mn by 0.01 Å inwards on average. The Mg stays on the site, and as nearest neighbours has 8 Ga at 2.76 Å and 4 Mn at 2.81 to 2.87 Å. By the cell's stress and the host's bulk modulus, each atom of Mg would swell the crystal by 12.8 Å³, or 94% of a mean atom's volume. For the fixed cell's strain, 0.05 eV has been taken off its energy there. For a large misfit, larger cells changed the heats by up to 0.2 eV in our three tests, and may change them by more. The Mg itself has next to no moment. The cell has a net moment of 1.73 μB.", "On Ga the Mg would change the volume by +4.2 Å³, and has 4 Co at 2.50 to 2.66 Å, 2 Mn at 2.63 Å and 5 Ga at 2.69 to 2.85 Å. On Mn it would change the volume by +4.8 Å³, and has 8 Ga at 2.61 Å and 6 Co at 2.85 to 3.03 Å. On Co1 it would change the volume by +14.7 Å³, and has 8 Ga at 2.54 Å and 2 Mn at 2.88 Å.", "No site between the atoms was calculated. Each cell was relaxed again after the Mg had been pushed 0.3 Å off its place, so that no symmetry could hold it. That gained no more than 0.02 eV. A lower form may still have been missed. Zero-point motion and the entropy of vibrations are left out.", "The remaining notes are on the crystal's structure and ground state.", "The magnetic order is undecided, since the lowest states are too close to rank with confidence.", "In its magnetic order, a distortion strains the crystal by up to 1.6%, which is averaged out in the structure that is given."]}, "run_times": {"this_property": ["Choice of a supercell: 1 s on 16 vCPUs (AMD EPYC).", "r²SCAN single point, 7 runs (spin-polarised): from 36 s (14 atoms, 768 k-points) to 20 min (56 atoms, 192 k-points) on 16 vCPUs (Intel Xeon), summing to 35 min.", "r²SCAN relaxation in a fixed cell, 12 runs (56 atoms, 3×3×3 k-mesh, spin-polarised): from 65 s (4 steps) to 7.6 min (7 steps) on 16 vCPUs (Intel Xeon), summing to 44 min.", "Together these used 21 vCPU-hours.", "Its runs, timed or not, include those on the perfect crystal, but not any shared ones behind its elements' energies and its competing phases."]}}